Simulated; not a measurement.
{"property": "migration barrier of a dopant or an impurity", "host": "AlAs", "host_structure": "zinc-blende", "guest": "O", "defect": "interstitial O", "charge": -2, "unpaired_electrons": 0, "choice_of_charge": "A rough first look in r²SCAN tried the charges +2, 0 and −2. This one was taken as the lowest of those over part of the gap. It needn't be the stable one at a given Fermi level.", "definition": "The highest point of the lowest path that was found on which the guest can travel without end in at least one direction, counted from the defect's lowest form (a form is a relaxed local minimum), at a fixed charge and spin. As for diffusion in equilibrium, the path needn't pass through that form, though a guest that starts there has to get out of it first. The guest may take a host atom's site while that atom stays beside it (within 3.3 Å for the lowest form, unless the path has a lower one, and about 4.7 Å on the way, or 0.3 Å more in the larger cell). It leaves out the energy to form the defect, and any trapping at others.", "method": "Plane-wave PAW DFT in our DFT code, on the host's r²SCAN lattice, with the supercell fixed and all atoms free. Forms were relaxed from many starts and joined by climbing-image elastic bands, in r²SCAN at 420 eV, in 64 sites with 2×2×2 k-points. The search then went on from its low forms and hops in 216 sites with one mean-value k-point. In all it took 54 relaxations and 35 bands in r²SCAN. r²SCAN's barrier is from single points on the deciding structures, at 520 eV with 2×2×2 k-points. HSE06's adds to each of those the change from r²SCAN to HSE06 in the 64-site cell, where both relaxed the forms and the bands. HSE06 had no search of its own. The barrier has no spin polarisation. Single points at 420 eV, with the searches' k-points, then tested the lowest form and the highest saddle against r²SCAN's triplet and, if that lay under 2.5 eV above, against a start with opposite spins. Warnings about magnetism can come from those. A charged cell has a uniform background, and no correction, which would nearly cancel in a barrier. There is no zero-point, thermal, spin–orbit or added dispersion term.", "known_errors": "Against measured barriers of interstitials, r²SCAN missed 13 in covalent semiconductors, mostly silicon, by 0.11 eV on average (at worst 0.75 too low); 5 of H, Li and He in TiO₂, SnO₂ and In₂O₃ by 0.42 eV on average (at worst 1.15 too low); and 10 loosely measured ones, most in nitrides, by 0.43 eV on average (at worst 1.15 too low). HSE06 did about as well. None was of a halogen or in HfO₂, ZrO₂ or Al₂O₃, and a measured barrier can include trapping or be along a harder direction. The search can miss a lower form or path. A second one, with other random starts and twice the effort, moved 3 of 97 barriers by over 0.1 eV. VASP, on the same structures, came within 0.02 eV of 18 r²SCAN barriers of closed-shell defects in hosts with a gap, on average, and 0.11 at worst.", "migration_barrier_eV": {"r2SCAN": 2.49, "HSE06": 2.43}, "r2SCAN_barrier_is_for_travel": "in all three dimensions", "directions": {"about": "These are r²SCAN's as relaxed, and those by extent count from form A. Directions and planes are in the conventional cell, and stand for their equivalents, which together may span more dimensions than one path does. All but the lowest had a lighter search, and so are upper bounds.", "r2SCAN_barriers_by_extent_of_travel_eV": {"in all three dimensions": 2.48}}, "path": {"about": "Structures and energies here are r²SCAN's as relaxed, before the final single points, and energies count from form A. A letter stands for all of a form's copies by symmetry, and a hop may be taken either way. Up to five of the lowest forms are listed, with those on the path. Other atoms than those named may lie well off their sites.", "forms": {"A": {"r2SCAN_energy_eV": 0.0, "is": "O between the sites. Nearest to the guest are 4 Al at 1.97 Å."}, "B": {"r2SCAN_energy_eV": 0.06, "is": "O between the sites. Nearest to the guest are 3 Al at 1.85 to 1.86 Å."}, "C": {"r2SCAN_energy_eV": 2.94, "is": "O between the sites. Nearest to the guest are 1 Al at 1.69 Å and 1 As at 1.76 Å."}}, "hops": [{"hop": 1, "between": ["A", "A"], "largest_moves": "O by 4.0 Å", "r2SCAN_energies_along_it_eV": [0.0, 0.34, 1.98, 2.48, 1.27, 0.17, 0.0], "is_the_highest": true}], "a_sequence_of_hops_that_repeats": [1], "at_the_highest_saddle": "Nearest to the guest are 2 Al at 1.85 to 1.86 Å and 1 Al at 2.27 Å."}, "r2SCAN_as_relaxed_by_sites_in_the_supercell_eV": {"64": 2.52, "216": 2.48, "64, for the larger cell's form and saddle": 2.52}, "structures": {"about": "The cells are the host's r²SCAN ones. The atoms are those within 4.5 Å of the guest, in Å from it, as r²SCAN relaxed them. The saddle needn't lie beside the lowest form.", "space_group": "F-43m (216)", "conventional_cell_ang": [[5.678, 0.0, 0.0], [0.0, 5.678, 0.0], [0.0, 0.0, 5.678]], "supercell_ang": [[0.0, 0.0, 17.034], [17.034, 0.0, 0.0], [0.0, 17.034, 0.0]], "lowest_form": ["O 0.00 0.00 0.00", "Al 1.14 1.14 -1.14", "Al -1.14 -1.14 -1.14", "Al -1.14 1.14 1.14", "Al 1.14 -1.14 1.14", "As 0.00 2.99 0.00", "As 0.00 0.00 -2.99", "As 2.99 0.00 0.00", "As -2.99 0.00 0.00", "As 0.00 0.00 2.99", "As 0.00 -2.99 0.00"], "highest_saddle": ["O 0.00 0.00 0.00", "Al -0.09 -0.31 1.83", "Al -0.09 1.83 -0.31", "Al 2.23 -0.31 -0.31", "As 1.69 1.35 1.35", "As -1.72 -2.00 0.94", "As -1.72 0.94 -2.01", "As 1.17 -1.92 -1.92", "Al -3.02 -0.54 -0.54", "Al -0.27 -3.33 -0.51", "Al -0.27 -0.51 -3.33", "As -1.54 0.88 3.62", "As -1.54 3.62 0.88", "As 1.14 3.61 -1.81", "As 1.15 -1.81 3.61", "As 3.94 0.88 -1.84", "As 3.94 -1.84 0.88", "Al -3.03 2.33 2.33"]}, "warnings_in_any_run_including_those_set_aside": {"cutoff_below_recommended": "The cutoff of 420 eV is below the recommended 500 eV.", "lost_moment": "An atom or the cell lost its initial magnetic moment.", "neb_end_point": "The first end point is at least 2.706 eV higher than another geometry on the same side of the energy maximum, so the barrier from this end point is underestimated.", "barrier_in_doubt": "The path is highest at an end point, so it has no barrier, to the accuracy of force_tolerance."}, "run_times": ["a first look at one charge, with several r²SCAN relaxations side by side, in our DFT code (65 atoms): 556 s on 16 vCPUs (AMD EPYC).", "a stretch of the search, which is many r²SCAN relaxations and elastic bands, in our DFT code, 3 runs (65 to 217 atoms): 3,011 to 6,320 s each on 16 vCPUs (AMD EPYC).", "r²SCAN single point, in our DFT code, 2 runs (65 atoms): 42 to 49 s each on 16 vCPUs (AMD EPYC).", "r²SCAN single point, at the higher cutoff and on the finer mesh, in our DFT code, 3 runs (217 atoms): 313 to 325 s each on 16 vCPUs (AMD EPYC).", "relaxations in r²SCAN and then in HSE06, in our DFT code, 2 runs (65 atoms): 205 to 214 s each on 16 vCPUs (AMD EPYC).", "elastic bands in r²SCAN and then in HSE06, with their ends' relaxations, in our DFT code (65 atoms): 1,796 s on 16 vCPUs (AMD EPYC).", "HSE06 single point, in our DFT code (65 atoms): 159 s on 16 vCPUs (AMD EPYC).", "r²SCAN single points that test a closed shell against spin-polarised states, in our DFT code (217 atoms): 938 s on 16 vCPUs (AMD EPYC).", "r²SCAN and HSE06 single points that test a closed shell against spin-polarised states, in our DFT code, 2 runs (65 atoms): 960 to 1,066 s each on 16 vCPUs (AMD EPYC)."]}